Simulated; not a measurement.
{"formula": "Sr6SnO8", "space_group": "Fm-3m", "property": "point defect", "of": {"defect": "Al on Sn's site"}, "method": {"name": "HSE06 supercell at one k-point, with the atoms held where r²SCAN left them after a search in PBEsol, and corrected for its size", "program": "VASP 6.6.1, with our DFT code for the band gap and the permittivities, and pydefect 0.10.1 for the correction", "known_error": "Only two deep acceptors' levels were checked, which were 0.06 and 0.13 eV deeper than measured; it binds localised holes less deeply than our study in r²SCAN, by up to 2 eV in the widest gaps."}, "notes": ["The remaining notes are on the crystal's structure and ground state.", "The gap in r²SCAN is typically 20 to 30% too narrow, by our tests."], "caution": "Some of these results are doubtful; see the notes after them.", "structure": {"cell": {"a": 10.135}, "sites": [["Sr", "24d", 0, 0.25, 0.25], ["Sn", "4a", 0, 0, 0], ["O", "8c", 0.25, 0.25, 0.25], ["O", "24e", 0.2105, 0, 0]], "relaxed_in": "r²SCAN", "starting_structure": "a calculated one, made by putting other elements into a structure from the Materials Project or the Crystallography Open Database and relaxing it with the learned potential PET-OMat"}, "values": {"stable_charges": null, "transition_levels": null}, "ground_state": {"method": "r²SCAN", "program": "our DFT code", "energy_above_hull_meV_per_atom": 31, "magnetic_order": "none"}, "notes_on_the_results": {"notes": ["Charges from +3 to −1 were calculated, in a supercell of 60 atoms whose images lie 10.1 Å apart. There, at one mean-value k-point, away from Γ, VASP relaxed 18 defect structures with PBEsol, and then, with r²SCAN, the best at each charge that the defect held. A relaxation stops, often at its first step in the second functional, once it is predicted to gain under 4 meV more in the first or 8 meV in the second, and that gain is counted. One that runs out of steps may have up to 50 meV left. The size correction (after Kumagai and Oba) uses a static permittivity of 12.1.", "VASP then ran HSE06 on five of the defect's structures and on the perfect cell, with the atoms held. Those are the states that were stable in r²SCAN or might become so, and the hybrid hasn't tested any other charge. The valence-band top is the perfect cell's highest level, moved by r²SCAN's step from its k-point to the true top, and the gap of 4.0 eV is HSE06's by our DFT code. These values leave out spin–orbit coupling, which hardly changes the ground state's gap.", "Its levels in HSE06 aren't settled, since not every run finished soundly.", "Counting from the valence-band top, the study from r²SCAN's energies, in the same gap, has (+2/+1) at 0.64 eV; (+1/0) unsettled at 0.70 eV; (0/−1) at 1.57 eV. That study's energy at a charge of 0 isn't plain r²SCAN's, whose self-interaction tends to spread a carrier. The trapped hole's energy is taken from its orbital, as calculated in the same structure without that carrier. Not all of that study's levels are settled.", "These further numbers aren't settled. By HSE06's own states, at +1, 0 and −1, the metastable (0/−1) lies 1.15 eV above the valence-band top, and (+1/−1) lies 1.23 eV above the valence-band top."]}, "run_times": {"this_property": ["Our DFT code, r²SCAN single point (15 atoms, 4×4×4 k-mesh): 11 s on 4 vCPUs (Intel Xeon 6975P-C).", "Our DFT code, HSE06 single point (15 atoms, 4×4×4 k-mesh): 19 s on 16 vCPUs (Intel Xeon 6975P-C).", "Our DFT code, r²SCAN single point with band energies (15 atoms, 4×4×4 k-mesh, bands at 4 k-points): 7 s on 4 vCPUs (Intel Xeon Platinum 8488C).", "Our DFT code, r²SCAN DFPT Γ-point phonons, permittivity and Born charges with their ground state (15 atoms, 4×4×4 k-mesh, further k-points of its own for the field's response): 35 s on 16 vCPUs (AMD EPYC).", "pydefect, finite-size charge corrections, 30 runs: 2 to 6 s each on 4 vCPUs, summing to 92 s.", "Its runs, timed or not, include those on the perfect crystal, and the semilocal search for the defect's structures."]}}